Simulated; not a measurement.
{"series": "Wet etching of SiH₂(SiH₃)–SiH₃, with no further water molecules", "what_changes": "the etchant", "about": "These values are gathered from the members' own records, and the series may have further members that aren't given here. A pair of members is compared in the methods that have both. The methods disagree on it if two put it in opposite orders, each by more than any stated margin, and it's otherwise too close to tell if one is within that margin. Signs are counted likewise. A percentage is null where the mean size is within the margin. Agreement between methods doesn't show that they're right.", "quantities": [{"quantity": "the free-energy barrier at 25 °C, in kJ/mol, as the largest rise from the separate reactants, their complex or an intermediate", "methods_and_checks": ["Each cluster is a free molecule, whose name gives the bond that breaks after a dash, or as atoms 1 and 2 of its SMILES, and one step's rate isn't a film's etch rate. The functionals' values are def2-TZVPD single points by PySCF 2.15.1, in SMD water unless another continuum is named, on B3LYP-D4's structures, which a learned potential proposed, and with B3LYP-D4's vibrations. Any CCSD(T) is Psi4 1.11's DLPNO, with MP2's correction to the basis limit and ωB97M-V's solvation. The separate reactants are the cluster alone, and the etchant with its waters, each at 1 mol/L but for water, which is pure. Every method's barrier is along the path whose top is the lowest found by ωB97M-V, though it may start from a minimum beside that path, and every method's highest free energy is on that same path, which needn't be the lowest by the other methods. These calculations missed their check against measurements. ωB97M-V's barriers are 13 kJ/mol (17%) off on average for molecules in water, and order 49 of 53 clearly different pairs rightly, but its differences are about as far off as the measured ones are large. Against films' etch rates it's 27 kJ/mol (30%) off for Si, Ge and their compounds, and 44 (54%) too low for metals' oxides. It orders only 24 of 35 clear pairs of films rightly, and wrongly makes nitride faster than silica in dilute HF, and Ge slower than Si in H₂O₂.", {"for": ["OH⁻", "F⁻", "HF₂⁻", "HO₂⁻, as an oxidant"], "about": "The continuum alone hydrates a small ion too weakly, so with few waters the separate reactants lie too high, by tens of kJ/mol where there are none, and the levels above them are too low. The barrier can still be much higher, with so little water to carry a proton or hydrate the group that leaves."}, {"for": ["OH⁻"], "about": "Water's own path also runs in such a bath, so a barrier above water's doesn't mean that this etchant slows the step."}, {"for": ["H₂O₂, as an oxidant", "HO₂⁻, as an oxidant"], "about": "In our oxidations by peroxides, ωB97M-V is on average 14 kJ/mol (about 12% of the barrier) above CCSD(T) at 100 highest saddles whose O–O is over 1.7 Å, by up to 49, but on average level with it at 292 shorter ones. So a barrier with a long O–O is probably too high, and its choice between two mechanisms with unlike O–O lengths is unreliable."}, {"for": ["H₂O₂, as an oxidant", "HO₂⁻, as an oxidant"], "about": "The products' complex is the lowest oxidised form that was found, which may lie further steps beyond the last saddle."}], "members": [{"member": "water", "note": "Direct.", "ωB97M-V": 176.2, "PBE0-D3(BJ)": 176.7, "r²SCAN-D4": 175.7, "LC-ωPBE-D3(BJ)": 193.2, "CCSD(T)": 189.3, "ωB97M-V in C-PCM": 179.3}, {"member": "OH⁻", "note": "Associative.", "ωB97M-V": 28.3, "PBE0-D3(BJ)": 32.3, "r²SCAN-D4": 25.9, "LC-ωPBE-D3(BJ)": 33.7, "CCSD(T)": 31.6, "ωB97M-V in C-PCM": 22.6}, {"member": "HF", "note": "Direct.", "ωB97M-V": 187.7, "PBE0-D3(BJ)": 188.5, "r²SCAN-D4": 174.6, "LC-ωPBE-D3(BJ)": 191.7, "CCSD(T)": 202.4, "ωB97M-V in C-PCM": 191.1}, {"member": "F⁻", "note": "Associative. Its record lists a doubt.", "ωB97M-V": 51.1, "PBE0-D3(BJ)": 62.0, "r²SCAN-D4": 60.1, "LC-ωPBE-D3(BJ)": 66.2, "CCSD(T)": 50.4, "ωB97M-V in C-PCM": 52.2}, {"member": "HF₂⁻", "note": "Associative.", "ωB97M-V": 73.6, "PBE0-D3(BJ)": 83.4, "r²SCAN-D4": 76.0, "LC-ωPBE-D3(BJ)": 95.6, "CCSD(T)": 82.7, "ωB97M-V in C-PCM": 75.1}, {"member": "H₂O₂, as an oxidant", "note": "Oxidation in one step. Its record lists a doubt.", "ωB97M-V": 158.2, "LC-ωPBE-D3(BJ)": 172.1, "ωB97M-V in C-PCM": 169.2}, {"member": "HO₂⁻, as an oxidant", "note": "Oxidation in several steps.", "ωB97M-V": 30.4, "PBE0-D3(BJ)": 33.6, "LC-ωPBE-D3(BJ)": 45.4, "CCSD(T)": 31.4}]}, {"quantity": "the path's highest free energy above the separate reactants at 25 °C, in kJ/mol", "methods_and_checks": ["Each cluster is a free molecule, whose name gives the bond that breaks after a dash, or as atoms 1 and 2 of its SMILES, and one step's rate isn't a film's etch rate. The functionals' values are def2-TZVPD single points by PySCF 2.15.1, in SMD water unless another continuum is named, on B3LYP-D4's structures, which a learned potential proposed, and with B3LYP-D4's vibrations. Any CCSD(T) is Psi4 1.11's DLPNO, with MP2's correction to the basis limit and ωB97M-V's solvation. The separate reactants are the cluster alone, and the etchant with its waters, each at 1 mol/L but for water, which is pure. Every method's barrier is along the path whose top is the lowest found by ωB97M-V, though it may start from a minimum beside that path, and every method's highest free energy is on that same path, which needn't be the lowest by the other methods. These calculations missed their check against measurements. ωB97M-V's barriers are 13 kJ/mol (17%) off on average for molecules in water, and order 49 of 53 clearly different pairs rightly, but its differences are about as far off as the measured ones are large. Against films' etch rates it's 27 kJ/mol (30%) off for Si, Ge and their compounds, and 44 (54%) too low for metals' oxides. It orders only 24 of 35 clear pairs of films rightly, and wrongly makes nitride faster than silica in dilute HF, and Ge slower than Si in H₂O₂.", {"for": ["OH⁻", "F⁻", "HF₂⁻", "HO₂⁻, as an oxidant"], "about": "The continuum alone hydrates a small ion too weakly, so with few waters the separate reactants lie too high, by tens of kJ/mol where there are none, and the levels above them are too low. The barrier can still be much higher, with so little water to carry a proton or hydrate the group that leaves."}, {"for": ["OH⁻"], "about": "Water's own path also runs in such a bath, so a barrier above water's doesn't mean that this etchant slows the step."}, {"for": ["H₂O₂, as an oxidant", "HO₂⁻, as an oxidant"], "about": "In our oxidations by peroxides, ωB97M-V is on average 14 kJ/mol (about 12% of the barrier) above CCSD(T) at 100 highest saddles whose O–O is over 1.7 Å, by up to 49, but on average level with it at 292 shorter ones. So a barrier with a long O–O is probably too high, and its choice between two mechanisms with unlike O–O lengths is unreliable."}, {"for": ["H₂O₂, as an oxidant", "HO₂⁻, as an oxidant"], "about": "The products' complex is the lowest oxidised form that was found, which may lie further steps beyond the last saddle."}], "members": [{"member": "water", "ωB97M-V": 176.2, "PBE0-D3(BJ)": 176.7, "r²SCAN-D4": 175.7, "LC-ωPBE-D3(BJ)": 193.2, "CCSD(T)": 189.3, "ωB97M-V in C-PCM": 179.3}, {"member": "OH⁻", "ωB97M-V": 28.3, "PBE0-D3(BJ)": 32.3, "r²SCAN-D4": 25.9, "LC-ωPBE-D3(BJ)": 33.7, "CCSD(T)": 31.6, "ωB97M-V in C-PCM": 22.6}, {"member": "HF", "ωB97M-V": 187.7, "PBE0-D3(BJ)": 188.5, "r²SCAN-D4": 174.6, "LC-ωPBE-D3(BJ)": 191.7, "CCSD(T)": 202.4, "ωB97M-V in C-PCM": 191.1}, {"member": "F⁻", "ωB97M-V": 24.4, "PBE0-D3(BJ)": 37.3, "r²SCAN-D4": 28.3, "LC-ωPBE-D3(BJ)": 54.3, "CCSD(T)": 28.3, "ωB97M-V in C-PCM": 23.5}, {"member": "HF₂⁻", "ωB97M-V": 73.6, "PBE0-D3(BJ)": 83.4, "r²SCAN-D4": 76.0, "LC-ωPBE-D3(BJ)": 95.6, "CCSD(T)": 82.7, "ωB97M-V in C-PCM": 75.1}, {"member": "H₂O₂, as an oxidant", "ωB97M-V": 158.2, "LC-ωPBE-D3(BJ)": 172.1, "ωB97M-V in C-PCM": 169.2}, {"member": "HO₂⁻, as an oxidant", "ωB97M-V": 28.6, "PBE0-D3(BJ)": 31.1, "r²SCAN-D4": 25.7, "LC-ωPBE-D3(BJ)": 44.4, "CCSD(T)": 31.1, "ωB97M-V in C-PCM": 27.9}]}, {"quantity": "the free energy of the whole reaction with the neutral reagent, between separate molecules with no explicit water at 25 °C, in kJ/mol", "methods_and_checks": ["Each cluster is a free molecule, whose name gives the bond that breaks after a dash, or as atoms 1 and 2 of its SMILES, and one step's rate isn't a film's etch rate. The functionals' values are def2-TZVPD single points by PySCF 2.15.1, in SMD water unless another continuum is named, on B3LYP-D4's structures, which a learned potential proposed, and with B3LYP-D4's vibrations. Any CCSD(T) is Psi4 1.11's DLPNO, with MP2's correction to the basis limit and ωB97M-V's solvation. The separate reactants are the cluster alone, and the etchant with its waters, each at 1 mol/L but for water, which is pure.", "Against eight measured equilibria, ωB97M-V's net reactions are 28 kJ/mol (109%) too favourable for the four in which HF replaces a borate's OH, and 6 (47%) off on average for the rest.", {"for": ["HF"], "about": "Against the NBS tables (Wagman et al., J. Phys. Chem. Ref. Data 11, Suppl. 2, 1982), ωB97M-V in SMD hydrates a lone HF 14 kJ/mol (43%) too weakly, and a water 4 kJ/mol (16%) too strongly, which by itself makes the side with HF too high."}], "members": [{"member": "water", "ωB97M-V": -72.9, "PBE0-D3(BJ)": -51.1, "r²SCAN-D4": -63.9, "LC-ωPBE-D3(BJ)": -58.8, "CCSD(T)": -66.5, "ωB97M-V in C-PCM": -77.0}, {"member": "HF", "ωB97M-V": -104.9, "PBE0-D3(BJ)": -81.4, "r²SCAN-D4": -97.3, "LC-ωPBE-D3(BJ)": -89.7, "CCSD(T)": -98.3, "ωB97M-V in C-PCM": -106.2}, {"member": "H₂O₂, as an oxidant", "ωB97M-V": -490.0, "PBE0-D3(BJ)": -463.2, "r²SCAN-D4": -476.5, "LC-ωPBE-D3(BJ)": -479.0, "CCSD(T)": -498.5, "ωB97M-V in C-PCM": -492.0}], "agreement": {"margin": 4.0, "all methods": {"on_each_member's_sign": {"agree": 3, "disagree": 0}, "on_each_pair's_order": {"agree": 3, "disagree": 0}}, "PBE0-D3(BJ) against ωB97M-V": {"on_each_member's_sign": {"agree": 3, "disagree": 0}, "on_each_pair's_order": {"agree": 3, "disagree": 0}, "mean_difference": 24.0, "mean_absolute_difference_as_percent_of_the_mean_size": 10.8, "mean_absolute_difference_in_changes_between_members_as_percent_of_their_mean_size": 1.2}, "r²SCAN-D4 against ωB97M-V": {"on_each_member's_sign": {"agree": 3, "disagree": 0}, "on_each_pair's_order": {"agree": 3, "disagree": 0}, "mean_difference": 10.0, "mean_absolute_difference_as_percent_of_the_mean_size": 4.5, "mean_absolute_difference_in_changes_between_members_as_percent_of_their_mean_size": 1.4}, "LC-ωPBE-D3(BJ) against ωB97M-V": {"on_each_member's_sign": {"agree": 3, "disagree": 0}, "on_each_pair's_order": {"agree": 3, "disagree": 0}, "mean_difference": 13.4, "mean_absolute_difference_as_percent_of_the_mean_size": 6.0, "mean_absolute_difference_in_changes_between_members_as_percent_of_their_mean_size": 1.0}, "CCSD(T) against ωB97M-V": {"on_each_member's_sign": {"agree": 3, "disagree": 0}, "on_each_pair's_order": {"agree": 3, "disagree": 0}, "mean_difference": 1.5, "mean_absolute_difference_as_percent_of_the_mean_size": 3.2, "mean_absolute_difference_in_changes_between_members_as_percent_of_their_mean_size": 3.6}, "ωB97M-V in C-PCM against ωB97M-V": {"on_each_member's_sign": {"agree": 3, "disagree": 0}, "on_each_pair's_order": {"agree": 3, "disagree": 0}, "mean_difference": -2.47, "mean_absolute_difference_as_percent_of_the_mean_size": 1.1, "mean_absolute_difference_in_changes_between_members_as_percent_of_their_mean_size": 0.7}}}]}